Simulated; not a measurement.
{"formula": "BP", "space_group": "P6_3mc", "property": "point defect", "of": {"defect": "O on P's site"}, "method": {"name": "r²SCAN supercell at one k-point, searched from several starting structures in PBEsol, corrected for its size, and set against HSE06's band edges", "program": "VASP 6.6.1, with our DFT code for the band edges and the permittivity, and pydefect 0.10.1 for the correction", "known_error": "Twenty donors' levels were 0.15 eV from measured ones on average, but the seven deeper than 0.1 eV were 0.4 off and the worst 1.4; formation energies were 0.5 eV off for Schottky and Frenkel pairs, nearly all in halides, and a like calculation of neutral oxygen vacancies was 0.8 eV off."}, "notes": ["Charges from +1 to −1 were calculated, in a supercell of 72 atoms whose images lie 9.6 Å apart. There, at one mean-value k-point, away from Γ, VASP relaxed nine defect structures with PBEsol, and then, with r²SCAN, the best at each charge that the defect held. A relaxation stops, often at its first step in the second functional, once it is predicted to gain under 4 meV more in the first or 8 meV in the second, and that gain is counted. One that runs out of steps may have up to 50 meV left. The size correction (after Kumagai and Oba) uses a static permittivity of 8.6 to 9.1 by axis.", "O₂ is taken as no richer than at 1000 K and 1 bar, and all else is at 0 K.", "The remaining notes are on the crystal's structure and ground state.", "A real form can lie above another if it is made at high pressure or temperature. DFT can also misrank two forms, as r²SCAN puts rutile above anatase, and hcp Co above bcc.", "The gap in r²SCAN is typically 20 to 30% too narrow, by our tests."], "structure": {"cell": {"a": 3.191, "c": 5.295}, "sites": [["B", "2b", "1/3", "2/3", 0], ["P", "2b", "1/3", "2/3", 0.3742]], "relaxed_in": "r²SCAN", "starting_structure": "a calculated one from the Materials Project"}, "values": {"host_band_gap_eV": 1.71, "stable_charges": [1, 0, -1], "transition_levels": [{"charges": "+1/0", "above_valence_band_eV": 0.02, "below_conduction_band_eV": 1.69}, {"charges": "0/-1", "above_valence_band_eV": 1.62, "below_conduction_band_eV": 0.09}], "formation_energy_with_fermi_level_at_valence_band_top_eV": {"+1": 4.36, "0": 4.38, "-1": 6.0}, "formation_energy_with_fermi_level_in_mid_gap_eV": 4.38, "growth_for_these_energies": {"favours_the_defect": "most", "chemical_potentials_from_elements_at_0_K_eV": {"O": -4.06, "P": -0.67}, "in_equilibrium_with": ["solid B₆P from the Materials Project", "solid B₂O₃ from the Materials Project"]}, "unpaired_electrons": {"+1": 0, "0": 1, "-1": 0}}, "ground_state": {"method": "r²SCAN", "program": "our DFT code", "energy_above_hull_meV_per_atom": 14, "magnetic_order": "none"}, "notes_on_the_results": {"notes": ["Aligned by the mean electrostatic potential, HSE06's valence-band top lies 0.38 eV below r²SCAN's, and its conduction-band bottom 0.11 eV above r²SCAN's, whose gap is 1.22 eV with the supercell's settings. Unless it is said below, a deep level stays put while those edges move, so its depth changes by that edge's shift.", "At a charge of +1, it has 4 B at 1.82 to 1.86 Å, where P had 4 B at 1.96 Å. At a charge of 0, with one unpaired electron and 53% of the atoms' spin on one B, it has 3 B at 1.64 Å, where P had 4 B at 1.96 Å (of which 1 B is now 2.66 Å away), and lies 0.4 Å off the site. At a charge of −1, it has 3 B at 1.60 to 1.66 Å, where P had 4 B at 1.96 Å (of which 1 B is now 2.70 Å away), and lies 0.5 Å off the site.", "The level (+1/0) lies inside r²SCAN's own valence band, and would leave the gap if it moved with that edge to HSE06's. The level (0/−1) lies inside r²SCAN's own conduction band, and would leave the gap if it moved with that edge to HSE06's. The level (+1/0) lies so near the valence-band top that the charge +1 may not be stable. The level (0/−1) lies so near the conduction-band bottom that the charge −1 may not be stable. Only the nearest neighbours are listed, so longer bonds may be left out.", "The remaining notes are on the crystal's structure and ground state.", "The crystal lies 14 meV per atom above another structure of this formula, a measured one (COD 9008835) in space group F-43m."]}, "run_times": {"this_property": ["Our DFT code, r²SCAN single point (4 atoms, 245 k-points): 3 s on 4 vCPUs (Intel Xeon 6975P-C).", "Our DFT code, HSE06 single point with band energies (4 atoms, 405 k-points, bands at 1 k-point): 20 s on 16 vCPUs (Intel Xeon).", "Our DFT code, r²SCAN single point with band energies (4 atoms, 486 k-points, bands at 4 k-points): 3 s on 4 vCPUs (Intel Xeon 6975P-C).", "Our DFT code, r²SCAN DFPT Γ-point phonons, permittivity and Born charges with their ground state (4 atoms, 405 k-points, further k-points of its own for the field's response): 23 s on 4 vCPUs (Intel Xeon).", "pydefect, finite-size charge corrections, 8 runs: 2 s each on 4 vCPUs (AMD EPYC), summing to 16 s.", "Its runs, timed or not, include those on the perfect crystal, and any on an element, but not those behind its hull of competing phases."]}}